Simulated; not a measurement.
{"material": "amorphous SiO₂/largely crystalline HfO₂ with an oxide layer of 50% U and 50% Zr", "family": "dipole layers between amorphous silica and largely crystalline hafnia", "design": {"dopant": "U", "codopant": "Zr", "share": 50}, "added_cations_1e14_per_cm2": {"U": 3.63, "Zr": 3.63}, "method": "Learned potentials made this structure. NEP89 quenched the two films, and PET-MAD relaxed them, and then, with every mass set to 25 u, melted the middle of the stack at 5000 K, held it at 3200 K for 4.5 ps, cooled it to 1400 K in 9 ps and then to 100 K, and relaxed it. r²SCAN at 500 eV (PAW, Γ point, dipole correction) then relaxed it for up to 12 steps, towards 0.12 eV/Å. Atoms tagged 0 stayed where the potentials put them, and those tagged 2 moved as one body. The undoped stacks' and crystalline oxides' values were calculated beforehand in the DFT code, with the same PAW files. A threshold shift is the vacuum step of a blank, which is the same stack with a layer of HfO₂, less this stack's.", "check_against_measurements": "This method missed its check: for six elements, differences between mean shifts were 0.32 V off, where 0.25 was allowed and predicting no change gives 0.44. That supports a large change's direction, and not its size. The other quantities are unchecked. No measured shift was compared for U. No measured shift was compared for Zr.", "limits": "There is no silicon channel, gate metal or fixed charge, and the layer was put at the interface by hand. The potentials have no explicit long-range electrostatics. PET-MAD's energies favour large dipoles more than r²SCAN's do, so it probably exaggerates differences between layers. The slab's free faces can set its gap. The melt's height is fixed by an assumed volume for each oxide, which the added thickness mostly repeats.", "note": "This is one small glass. Its step scatters from glass to glass by 0.6 to 1.2 V, depending on the layer, so only the mean of many is a prediction. A state's shares are as the DFT code divides it among the atoms, and another division would give other shares.", "zero_of_the_shifts": "The blank only adds HfO₂ to HfO₂, which should shift nothing, yet its vacuum step lies 0.26 ± 0.05 V from that of the stack with no layer, for an unknown cause. So the zero of these shifts is unsure by about that much, and those from the blank were mostly more negative than the measured ones. This layer's mean shift is negative from the blank and positive from the stack with no layer, so the calculation doesn't show which way it moves a threshold.", "threshold_shift_of_all_cells_V": {"mean": -0.184, "standard_error": 0.067, "cells": 123, "mean_from_the_stack_with_no_layer": 0.084}, "left_out_of_the_mean_because": "the gap was under 0.2 eV", "r2SCAN": {"vacuum_step_hafnia_less_silica_eV": -3.305, "slab_gap_eV": 0.026, "highest_filled_state_shares": {"Si": 0.04, "O": 0.95, "Hf": 0.0, "U": 0.01, "Zr": 0.0}, "lowest_empty_state_shares": {"Si": 0.0, "O": 0.1, "Hf": 0.01, "U": 0.89, "Zr": 0.0}, "threshold_shift_V": 1.223, "largest_force_left_eV_per_angstrom": 0.105, "dopants": {"U": {"effective_coordination_number": 4.55, "oxygen_bond_angstrom": 2.02, "share_of_its_oxygens_on_Si": 0.29, "share_of_its_oxygens_on_Hf": 0.38}, "Zr": {"effective_coordination_number": 4.99, "oxygen_bond_angstrom": 2.068, "share_of_its_oxygens_on_Si": 0.24, "share_of_its_oxygens_on_Hf": 0.47}}, "Si_O_Si_bridges": 42, "oxygens_on_one_Si": 12, "O_O_bonds": 0}, "structure_from_the_learned_potentials": {"cell_angstrom": [10.5, 10.5, 30.0], "elements": "Si Si Si O O Si O Si O O O O O Si O Si O Si O O O Si O O Si O O O O O Si Si Si O Si Si O Si O O O O Si O Si O O O O O Si Si O O O Si Si O O O Si O O Si O O O O O O O O Hf O O O Hf O O O O O O O O O O O Hf Hf O O O O Hf O Hf Hf Hf Hf Hf O O O O Hf O Hf O Hf Hf O O O O Hf O O Hf O Hf Hf Hf O O Hf Hf O Hf Hf O O O O Hf O O O O O O O O O O O U U O O O O U U Zr O Zr O O O O O O O O O O O O Zr O Zr", "tags": "1000001001111010101000100000111111001100000110100011111111101111011010001222122122122221111112211121212112121222112111222112211122122121112212211111111111111111111111111111", "positions_angstrom": [[4.985, 8.8, 12.302], [4.351, 6.326, 8.87], [2.448, 8.462, 8.021], [2.838, 4.144, 6.181], [7.627, 9.33, 5.323], [5.653, 1.527, 7.77], [5.196, 0.663, 9.017], [7.677, 0.293, 6.018], [6.146, 0.677, 6.451], [10.212, 4.334, 12.393], [8.574, 6.757, 12.461], [3.629, 6.343, 10.308], [4.321, 10.059, 13.065], [7.079, 5.138, 6.123], [7.143, 9.47, 9.912], [1.261, 4.443, 6.431], [1.559, 3.816, 10.602], [0.442, 7.311, 6.372], [4.583, 8.97, 10.718], [1.574, 8.473, 6.637], [0.241, 3.421, 5.63], [9.214, 2.897, 5.946], [7.67, 4.461, 11.671], [8.537, 1.519, 5.287], [8.112, 7.9, 5.953], [5.745, 7.101, 8.711], [7.882, 7.853, 7.574], [10.353, 6.924, 7.822], [9.576, 3.762, 9.947], [8.819, 9.981, 11.916], [0.114, 7.509, 9.332], [8.622, 9.883, 10.281], [7.56, 6.056, 11.419], [0.335, 6.088, 10.106], [7.291, 6.694, 8.563], [4.309, 4.074, 6.859], [3.615, 0.826, 10.948], [8.645, 7.048, 14.027], [3.362, 9.729, 8.369], [4.557, 2.524, 7.172], [8.149, 4.062, 5.562], [8.451, 0.153, 7.435], [8.473, 1.536, 8.304], [9.623, 8.644, 9.872], [4.14, 10.247, 9.773], [7.405, 5.312, 7.715], [1.501, 8.332, 9.319], [3.285, 7.091, 7.935], [7.002, 2.208, 8.374], [9.685, 7.836, 5.519], [4.357, 1.046, 12.404], [9.055, 3.623, 11.488], [8.056, 6.458, 9.943], [2.278, 4.815, 12.912], [8.673, 2.239, 12.174], [7.92, 9.629, 13.184], [2.035, 1.779, 14.114], [9.048, 0.887, 9.697], [1.591, 0.491, 14.965], [4.376, 4.826, 8.294], [1.231, 3.814, 12.209], [4.291, 7.494, 13.066], [1.194, 2.287, 12.846], [0.491, 4.538, 9.59], [0.984, 4.418, 8.05], [3.59, 1.888, 13.611], [5.809, 1.711, 12.437], [9.368, 2.627, 7.544], [2.377, 10.11, 18.679], [7.318, 6.586, 5.389], [1.026, 5.926, 5.793], [5.529, 4.662, 5.934], [1.324, 9.891, 20.516], [3.765, 6.433, 22.891], [6.252, 1.186, 24.65], [3.765, 9.932, 22.892], [6.476, 2.82, 20.477], [6.294, 6.433, 22.693], [1.047, 6.429, 22.714], [5.063, 4.541, 21.038], [6.251, 4.684, 24.647], [3.453, 1.179, 24.711], [5.064, 1.194, 21.006], [8.692, 8.18, 24.713], [1.007, 4.679, 24.67], [6.252, 8.189, 24.643], [9.021, 2.926, 22.899], [8.902, 8.089, 17.302], [6.205, 10.014, 20.536], [1.381, 10.24, 16.878], [5.477, 8.175, 21.035], [10.404, 4.708, 21.064], [5.062, 6.13, 19.015], [6.294, 9.94, 22.689], [2.304, 6.43, 24.294], [10.419, 3.147, 19.058], [1.276, 6.564, 20.665], [10.296, 6.714, 16.717], [10.139, 1.178, 23.193], [9.033, 4.816, 19.378], [7.545, 9.931, 24.278], [10.314, 8.217, 21.072], [1.048, 9.931, 22.713], [8.328, 3.403, 15.033], [2.512, 2.882, 19.13], [2.303, 2.928, 24.293], [3.356, 4.228, 17.163], [10.136, 4.677, 23.196], [8.066, 6.671, 19.845], [7.545, 6.43, 24.28], [2.304, 9.93, 24.294], [9.021, 9.928, 22.896], [7.583, 9.246, 19.326], [5.279, 10.347, 18.744], [6.296, 2.929, 22.69], [1.198, 2.953, 20.668], [2.418, 4.971, 20.361], [10.302, 9.975, 19.059], [7.544, 2.927, 24.279], [3.452, 8.18, 24.71], [4.883, 4.682, 23.174], [3.987, 4.538, 19.141], [6.235, 6.299, 20.571], [1.049, 2.924, 22.711], [3.767, 2.931, 22.895], [9.257, 8.188, 19.281], [3.715, 1.119, 19.141], [7.937, 0.562, 17.397], [4.882, 8.184, 23.172], [4.884, 1.182, 23.173], [0.975, 8.337, 16.657], [1.008, 8.181, 24.671], [8.691, 4.677, 24.711], [7.554, 4.495, 20.71], [10.137, 8.18, 23.196], [0.062, 6.514, 18.969], [5.117, 2.832, 18.956], [10.364, 1.327, 20.917], [1.008, 1.182, 24.67], [8.694, 1.176, 24.712], [7.64, 1.132, 20.406], [9.022, 6.43, 22.901], [3.451, 4.682, 24.708], [0.736, 4.803, 16.931], [2.856, 1.477, 17.139], [6.224, 7.708, 17.376], [5.342, 6.945, 15.392], [4.143, 5.522, 12.107], [6.559, 8.858, 12.706], [4.77, 5.035, 14.154], [7.677, 0.383, 14.175], [4.504, 3.886, 11.436], [6.917, 9.447, 17.161], [1.509, 3.064, 17.153], [7.346, 2.205, 13.633], [3.686, 7.142, 16.016], [7.404, 3.793, 16.64], [5.934, 2.487, 15.528], [7.909, 3.041, 18.633], [2.424, 1.094, 20.779], [0.151, 1.34, 17.269], [9.804, 6.359, 14.864], [8.672, 5.266, 17.424], [5.867, 9.119, 15.485], [6.019, 6.391, 11.595], [2.175, 3.081, 15.147], [2.351, 8.175, 20.591], [8.72, 8.642, 14.22], [5.759, 4.94, 16.449], [9.239, 1.349, 19.043], [7.161, 6.622, 14.705], [4.361, 3.599, 15.435]]}, "structure_after_r2SCAN": {"cell_angstrom": [10.5, 10.5, 30.0], "elements": "Si Si Si O O Si O Si O O O O O Si O Si O Si O O O Si O O Si O O O O O Si Si Si O Si Si O Si O O O O Si O Si O O O O O Si Si O O O Si Si O O O Si O O Si O O O O O O O O Hf O O O Hf O O O O O O O O O O O Hf Hf O O O O Hf O Hf Hf Hf Hf Hf O O O O Hf O Hf O Hf Hf O O O O Hf O O Hf O Hf Hf Hf O O Hf Hf O Hf Hf O O O O Hf O O O O O O O O O O O U U O O O O U U Zr O Zr O O O O O O O O O O O O Zr O Zr", "tags": "1000001001111010101000100000111111001100000110100011111111101111011010001222122122122221111112211121212112121222112111222112211122122121112212211111111111111111111111111111", "positions_angstrom": [[4.951, 8.855, 12.313], [4.351, 6.326, 8.87], [2.448, 8.462, 8.021], [2.838, 4.144, 6.181], [7.627, 9.33, 5.323], [5.653, 1.527, 7.77], [5.195, 0.67, 9.026], [7.677, 0.293, 6.018], [6.146, 0.677, 6.451], [10.149, 4.318, 12.388], [8.496, 6.675, 12.49], [3.609, 6.339, 10.3], [4.343, 10.14, 13.075], [7.079, 5.138, 6.123], [7.13, 9.481, 9.949], [1.261, 4.443, 6.431], [1.538, 3.851, 10.615], [0.442, 7.311, 6.372], [4.536, 9.0, 10.737], [1.574, 8.473, 6.637], [0.241, 3.421, 5.63], [9.214, 2.897, 5.946], [7.628, 4.388, 11.639], [8.537, 1.519, 5.287], [8.112, 7.9, 5.953], [5.745, 7.101, 8.711], [7.882, 7.853, 7.574], [10.353, 6.924, 7.822], [9.569, 3.736, 9.935], [8.831, 9.957, 11.928], [0.111, 7.51, 9.326], [8.623, 9.877, 10.285], [7.498, 5.988, 11.423], [0.296, 6.087, 10.106], [7.291, 6.694, 8.563], [4.309, 4.074, 6.859], [3.587, 0.86, 10.942], [8.559, 7.028, 14.035], [3.362, 9.729, 8.369], [4.557, 2.524, 7.172], [8.149, 4.062, 5.562], [8.451, 0.153, 7.435], [8.473, 1.536, 8.304], [9.611, 8.632, 9.873], [4.118, 10.271, 9.766], [7.405, 5.312, 7.715], [1.504, 8.325, 9.324], [3.285, 7.091, 7.935], [7.002, 2.208, 8.374], [9.685, 7.836, 5.519], [4.329, 1.113, 12.387], [9.029, 3.579, 11.462], [8.002, 6.443, 9.972], [2.166, 4.844, 12.969], [8.668, 2.2, 12.186], [7.884, 9.624, 13.163], [1.976, 1.788, 14.084], [9.036, 0.883, 9.703], [1.528, 0.489, 14.922], [4.376, 4.826, 8.294], [1.176, 3.832, 12.206], [4.253, 7.564, 13.107], [1.16, 2.289, 12.805], [0.471, 4.544, 9.576], [0.984, 4.418, 8.05], [3.544, 1.927, 13.622], [5.765, 1.809, 12.422], [9.368, 2.627, 7.544], [2.145, 10.118, 18.721], [7.318, 6.586, 5.389], [1.026, 5.926, 5.793], [5.529, 4.662, 5.934], [1.092, 9.902, 20.548], [3.521, 6.436, 22.915], [6.008, 1.19, 24.674], [3.521, 9.936, 22.917], [6.253, 2.817, 20.497], [6.051, 6.437, 22.718], [0.804, 6.432, 22.739], [4.823, 4.546, 21.06], [6.007, 4.688, 24.672], [3.209, 1.182, 24.735], [4.826, 1.186, 21.028], [8.448, 8.184, 24.738], [0.763, 4.683, 24.695], [6.008, 8.193, 24.668], [8.778, 2.929, 22.923], [8.702, 8.122, 17.332], [5.973, 10.013, 20.542], [1.288, 10.259, 16.826], [5.246, 8.178, 21.065], [10.166, 4.712, 21.09], [4.856, 6.137, 19.032], [6.05, 9.943, 22.714], [2.06, 6.434, 24.318], [10.216, 3.142, 19.062], [1.046, 6.566, 20.695], [10.139, 6.718, 16.758], [9.895, 1.181, 23.218], [8.814, 4.814, 19.398], [7.301, 9.934, 24.302], [10.077, 8.2, 21.115], [0.805, 9.934, 22.737], [8.233, 3.416, 15.059], [2.309, 2.886, 19.149], [2.06, 2.932, 24.318], [3.205, 4.21, 17.173], [9.892, 4.681, 23.22], [7.838, 6.666, 19.866], [7.301, 6.434, 24.305], [2.06, 9.934, 24.319], [8.777, 9.932, 22.921], [7.355, 9.23, 19.353], [5.074, 10.339, 18.742], [6.052, 2.932, 22.715], [0.976, 2.962, 20.679], [2.184, 4.979, 20.37], [10.039, 9.986, 19.169], [7.3, 2.931, 24.304], [3.208, 8.184, 24.734], [4.639, 4.686, 23.199], [3.781, 4.546, 19.166], [6.009, 6.306, 20.59], [0.805, 2.928, 22.736], [3.523, 2.935, 22.919], [9.038, 8.182, 19.319], [3.496, 1.114, 19.161], [7.765, 0.558, 17.433], [4.638, 8.187, 23.196], [4.64, 1.186, 23.198], [0.799, 8.356, 16.706], [0.764, 8.185, 24.695], [8.447, 4.681, 24.736], [7.318, 4.496, 20.729], [9.894, 8.184, 23.22], [-0.155, 6.526, 19.002], [4.907, 2.84, 18.985], [10.124, 1.358, 20.964], [0.764, 1.185, 24.695], [8.45, 1.18, 24.737], [7.406, 1.133, 20.414], [8.778, 6.433, 22.926], [3.207, 4.685, 24.733], [0.63, 4.863, 16.981], [2.746, 1.453, 17.147], [6.06, 7.706, 17.381], [5.255, 6.926, 15.367], [4.012, 5.58, 12.134], [6.529, 8.847, 12.688], [4.664, 5.047, 14.162], [7.609, 0.385, 14.145], [4.36, 3.922, 11.515], [6.757, 9.439, 17.171], [1.358, 3.079, 17.151], [7.319, 2.219, 13.608], [3.598, 7.099, 15.983], [7.255, 3.779, 16.644], [5.827, 2.505, 15.544], [7.702, 3.053, 18.66], [2.187, 1.11, 20.811], [0.026, 1.288, 17.285], [9.703, 6.353, 14.905], [8.505, 5.269, 17.443], [5.771, 9.122, 15.482], [5.958, 6.292, 11.672], [2.056, 3.078, 15.137], [2.11, 8.182, 20.632], [8.641, 8.621, 14.216], [5.604, 4.948, 16.468], [9.042, 1.348, 19.062], [7.086, 6.592, 14.737], [4.235, 3.596, 15.426]]}, "run_times": ["melt and quench of 2 cells with the learned potential PET-MAD, 64 runs (172 atoms): 4,223 to 6,069 s each on 4 vCPUs (AMD EPYC).", "r²SCAN relaxation, 127 runs (172 atoms): 439 to 5,403 s each on 16 vCPUs (AMD EPYC, Intel Xeon).", "HSE06 single point, 4 runs (172 atoms): 706 to 1,193 s each on 16 vCPUs (AMD EPYC, Intel Xeon)."]}